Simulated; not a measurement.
{"formula": "K2MoBr4Cl2", "space_group": "C2/m", "property": "orbital make-up of the electronic states", "method": {"name": "r²SCAN+U+rVV10 (U = 2.7 eV on Mo), with Löwdin's projections of the states", "program": "our DFT code", "known_error": "In our tests on eleven compounds of Cr to Ni, VASP's U, which acts on other orbitals than our DFT code's, gave the d states 1 to 9 points more of the valence edge, in one made the lowest empty state another band's, and moved the d states' centre up by up to 0.4 eV and the anion's p down by up to 0.6 in the five where those were compared, while another choice of orbitals often changes a share by 10 to 60% of itself."}, "notes": ["Our DFT code projects the states on free atoms' orbitals, made orthogonal by Löwdin's method, and our own script averages over energy, so counts and shares are approximate.", "A shell's centre is the mean energy of the middle 80% of its filled states, over all its element's atoms, and its marks are the means around their 10% and 90% points. Its count includes its share of the bonds, so a formally empty shell has one too.", "Energies are from the valence-band top, and states are counted down to −17 eV. A shell may have gaps between its marks, so its centre is a mean and needn't be a level. Weight in a distant band can pull a mark far out, and the centre too.", "The U lowers the filled states of the shell that it acts on and raises the empty ones, so these figures depend on its size.", "The shares of the highest filled and the lowest empty state are means over any states that are degenerate with them. Those within 0.3 eV can differ, since a flatter band nearby can outweigh that state.", "The rest of the states lies in shells that aren't named, such as most elements' outer s, or in no orbital, as between the atoms. Most metals' empty p shells aren't projected on, so their neighbours' counts and shares take in part of that weight.", "These states are calculated without spin–orbit coupling, which would split Br 4p.", "The remaining notes are on the crystal's structure and ground state.", "r²SCAN+U+rVV10 can choose the wrong magnetic order, or give one to a crystal that really has none."], "caution": "The crystal's structure or ground state is in some doubt; see the notes after the results.", "structure": {"cell": {"a": 12.006, "b": 7.332, "c": 7.512, "beta": 127.92}, "sites": [["K", "4i", 0.2484, 0, 0.7237], ["Mo", "2a", 0, 0, 0], ["Br", "8j", 0.032, 0.2456, 0.7915], ["Cl", "4i", 0.2466, 0, 0.2967]], "relaxed_in": "r²SCAN+U+rVV10 (U = 2.7 eV on Mo)", "starting_structure": "a calculated one from the Alexandria database"}, "values": {"filled_shells": {"K 3p": {"electrons_per_atom": 6.0, "centre_eV": -12.27, "lower_mark_eV": -12.3, "upper_mark_eV": -12.2}, "Mo 4d": {"electrons_per_atom": 4.5, "centre_eV": -3.12, "lower_mark_eV": null, "upper_mark_eV": -0.4}, "Br 4p": {"electrons_per_atom": 5.5, "centre_eV": -1.58, "lower_mark_eV": -3.3, "upper_mark_eV": -0.5}, "Cl 3p": {"electrons_per_atom": 5.4, "centre_eV": -2.32, "lower_mark_eV": -4.0, "upper_mark_eV": -0.7}}, "shares_within_0.3_eV_of_the_valence_band_top_percent": {"Br 4p": 61, "Mo 4d": 24, "Cl 3p": 12, "the rest": 2}, "shares_within_0.3_eV_of_the_conduction_band_bottom_percent": {"Mo 4d": 68, "Cl 3p": 16, "Br 4p": 14, "the rest": 3}, "shares_of_the_highest_filled_state_percent": {"Br 4p": 43, "Mo 4d": 31, "Cl 3p": 24, "the rest": 2}, "shares_of_the_lowest_empty_state_percent": {"Mo 4d": 71, "Cl 3p": 15, "Br 4p": 11, "the rest": 3}}, "ground_state": {"method": "r²SCAN+U+rVV10", "program": "our DFT code", "energy_above_hull_meV_per_atom": 15, "magnetic_order": "antiferromagnetic"}, "notes_on_the_results": {"notes": ["Part of Mo 4d lies far down, among the s bands, which pull its lower mark down to −6.9 eV, so that isn't given as a value.", "The highest energy at which K 3p holds most of the states is −12.16 eV, and the next band begins 7.70 eV above that.", "The remaining notes are on the crystal's structure and ground state.", "The electrons with a U may settle in several states, and this is the lowest that a search found in this cell.", "The gap in r²SCAN+U+rVV10 may be too narrow, but a U on Mo or W can also open a gap in a crystal that is really a metal."]}, "run_times": {"this_property": ["Our DFT code, r²SCAN+U+rVV10 single point with density of states (18 atoms, 48 k-points, 384-point k-mesh for the density of states, spin-polarised): 58 s on 16 vCPUs (AMD EPYC)."]}}